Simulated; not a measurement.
{"formula": "Sm5V2O12", "space_group": "C2/m", "property": "magnetic ground state among collinear orders", "method": {"name": "r²SCAN+U (U = 1 eV on V)", "program": "our DFT code", "known_error": "On oxides and halides with a U in our tests, it told rightly whether a magnet has a net moment or is an antiferromagnet in 158 of 184, missed measured ordered moments by 0.3 μB on average, and gave an order to 10 of 11 that really have none. Its competing phases and elements may have used any of our builds. Put on one zero, their energies agreed within 0.13 meV per atom in nine of ten, but about one magnetic run in fifty ended in another state."}, "notes": ["The moments are spins alone, and a site's is that within a sphere whose radius is about 0.4 of its atom's shortest bond.", "Sm is calculated as trivalent, with its 4f electrons held in the core, so their moment and levels are left out. Its PAW file is pslibrary's, regenerated with an added f projector that was set by agreement with VASP.", "Sm's empty 4f level may really lie below the conduction band, and narrow the gap.", "A U can give moments to a compound with one d electron that really has none, as it does the metal SrVO₃, and VO₂, whose ions really pair."], "caution": "Some of these results are doubtful; see the notes after them.", "structure": {"cell": {"a": 12.394, "b": 5.831, "c": 7.465, "beta": 107.45}, "sites": [["Sm", "2a", 0, 0, 0], ["Sm", "4i", 0.3087, 0, 0.1436], ["Sm", "4i", 0.3102, 0, 0.6673], ["V", "4h", 0, 0.2311, 0.5], ["O", "4i", 0.0012, 0, 0.6798], ["O", "4i", 0.4997, 0, 0.6707], ["O", "8j", 0.1546, 0.2505, 0.0786], ["O", "8j", 0.1551, 0.2552, 0.5759]], "relaxed_in": "r²SCAN+U (U = 1 eV on V)", "starting_structure": "a calculated one from the Alexandria database"}, "values": {"magnetic_order_without_4f_moments": "antiferromagnetic", "kind_of_order_is_decided_in_this_method": false, "net_moment_without_4f_moments_μB_per_formula_unit": 0.0, "site_moments_without_4f_moments_μB": {"V": [0.43, -0.43]}, "list_of_orders": [{"order": "the ground state's order (spins opposed in none of the V–V pairs at 2.70 Å, none at 3.14 Å, none at 6.20 Å and all at 7.47 Å)", "energy_meV_per_magnetic_atom": -0.8}, {"order": "spins opposed in none of the V–V pairs at 2.70 Å, none at 3.14 Å, all at 6.20 Å and all at 7.47 Å", "energy_meV_per_magnetic_atom": -0.8}, {"order": "parallel spins", "energy_meV_per_magnetic_atom": 0}, {"order": "spins opposed in none of the V–V pairs at 2.70 Å, none at 3.14 Å, all at 6.20 Å and none at 7.47 Å", "energy_meV_per_magnetic_atom": 0.0}, {"order": "spins opposed in all of the V–V pairs at 2.70 Å, none at 3.14 Å, half at 6.20 Å and all at 7.47 Å", "energy_meV_per_magnetic_atom": 143}]}, "ground_state": {"method": "r²SCAN+U", "program": "our DFT code", "energy_above_hull_meV_per_atom": 20}, "notes_on_the_results": {"notes": ["By their coarse meshes of k-points, the list's energies can be several meV off.", "The magnetic order is undecided, since the lowest states are too close to rank with confidence. One of them has a net moment of 1.0 μB per formula unit, and the values are for another. Spins are parallel out to 6.85 Å, and opposed in all of the V–V pairs at 7.47 Å and in all at 7.94 Å. The spins form alternating (001) layers, 7.1 Å apart.", "This is the lowest state found from 13 collinear starts. The list's distances and energies, per V, are from rougher runs with fewer k-points, on the structure relaxed from parallel spins. With the full k-points, and relaxed only where that promised a gain, this state lies 0.8 meV per V below parallel spins. Relaxing this order promised next to no gain, so its structure is the one to which the parallel start relaxed. The gap depends on the order: in r²SCAN+U and on the same k-points, another state, with a net moment of 1.0 μB per formula unit, has a gap that is 0.13 eV narrower. The list leaves out further states, from +2.9 up. In the list, the state at +143 is a metal."]}}